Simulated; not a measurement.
{"material": "amorphous SiO₂/largely crystalline HfO₂ with an oxide layer of 75% Ca and 25% In", "family": "dipole layers between amorphous silica and largely crystalline hafnia", "design": {"dopant": "In", "codopant": "Ca", "share": 75}, "added_cations_1e14_per_cm2": {"Ca": 5.44, "In": 1.81}, "method": "Learned potentials made this structure. NEP89 quenched the two films, and PET-MAD relaxed them, and then, with every mass set to 25 u, melted the middle of the stack at 5000 K, held it at 3200 K for 4.5 ps, cooled it to 1400 K in 9 ps and then to 100 K, and relaxed it. r²SCAN at 500 eV (PAW, Γ point, dipole correction) then relaxed it for up to 12 steps, towards 0.12 eV/Å. Atoms tagged 0 stayed where the potentials put them, and those tagged 2 moved as one body. The undoped stacks' and crystalline oxides' values were calculated beforehand in the DFT code, with the same PAW files. A threshold shift is the vacuum step of a blank, which is the same stack with a layer of HfO₂, less this stack's.", "check_against_measurements": "This method missed its check: for six elements, differences between mean shifts were 0.32 V off, where 0.25 was allowed and predicting no change gives 0.44. That supports a large change's direction, and not its size. The other quantities are unchecked. No measured shift was compared for Ca. No measured shift was compared for In.", "limits": "There is no silicon channel, gate metal or fixed charge, and the layer was put at the interface by hand. The potentials have no explicit long-range electrostatics. PET-MAD's energies favour large dipoles more than r²SCAN's do, so it probably exaggerates differences between layers. The slab's free faces can set its gap. The melt's height is fixed by an assumed volume for each oxide, which the added thickness mostly repeats.", "note": "This is one small glass. Its step scatters from glass to glass by 0.6 to 1.2 V, depending on the layer, so only the mean of many is a prediction. A state's shares are as the DFT code divides it among the atoms, and another division would give other shares.", "zero_of_the_shifts": "The blank only adds HfO₂ to HfO₂, which should shift nothing, yet its vacuum step lies 0.26 ± 0.05 V from that of the stack with no layer, for an unknown cause. So the zero of these shifts is unsure by about that much, and those from the blank were mostly more negative than the measured ones.", "threshold_shift_of_all_cells_V": {"mean": -0.703, "standard_error": 0.071, "cells": 127, "mean_from_the_stack_with_no_layer": -0.442}, "r2SCAN": {"vacuum_step_hafnia_less_silica_eV": -0.321, "slab_gap_eV": 3.094, "highest_filled_state_shares": {"O": 0.94, "Si": 0.0, "Hf": 0.03, "Ca": 0.02, "In": 0.01}, "lowest_empty_state_shares": {"O": 0.59, "Si": 0.08, "Hf": 0.01, "Ca": 0.04, "In": 0.28}, "threshold_shift_V": -1.508, "largest_force_left_eV_per_angstrom": 0.099, "dopants": {"Ca": {"effective_coordination_number": 5.11, "oxygen_bond_angstrom": 2.382, "share_of_its_oxygens_on_Si": 0.56, "share_of_its_oxygens_on_Hf": 0.56}, "In": {"effective_coordination_number": 4.98, "oxygen_bond_angstrom": 2.144, "share_of_its_oxygens_on_Si": 0.7, "share_of_its_oxygens_on_Hf": 0.3}}, "Si_O_Si_bridges": 42, "oxygens_on_one_Si": 12, "O_O_bonds": 0}, "structure_from_the_learned_potentials": {"cell_angstrom": [10.5, 10.5, 29.0], "elements": "O O Si O O Si O O O O Si Si O Si O O Si Si Si O Si O O O Si Si O O O O Si Si O O O O Si O O O O O Si O Si Si O Si O O O O Si O O O O O O O O Si O Si Si Si O O Si O O O O O Hf O O O O O O Hf Hf Hf Hf O Hf Hf O O O O O O O Hf O Hf O O O O O O Hf O Hf Hf O O Hf O Hf O O O O O Hf Hf Hf O O Hf O O O Hf O O O Hf Hf O O Hf O O O O Hf Hf O O Ca O O Ca O Ca O Ca O O O O Ca O Ca In In", "tags": "10011100110111100111001010010100011010000001010000110001011001111111010121122121211112211111222221211221122211222122111111112222111221221211222211111111111111111", "positions_angstrom": [[9.378, 6.152, 12.377], [4.109, 6.675, 7.546], [1.584, 4.051, 8.07], [9.022, 1.254, 10.886], [7.054, 5.416, 11.423], [1.794, 3.016, 10.684], [2.352, 7.379, 5.793], [8.678, 5.124, 7.687], [2.211, 1.711, 9.829], [8.854, 3.609, 9.792], [1.629, 8.667, 6.514], [8.167, 5.137, 12.604], [4.174, 8.874, 13.591], [1.624, 8.644, 9.785], [8.714, 9.618, 12.511], [1.655, 8.47, 8.14], [7.398, 9.168, 8.603], [5.329, 8.659, 14.678], [8.081, 0.047, 11.326], [4.557, 4.879, 11.162], [3.836, 0.393, 6.371], [2.869, 3.189, 7.602], [4.887, 9.573, 15.971], [0.127, 3.354, 7.905], [4.085, 3.936, 12.412], [7.943, 5.652, 6.323], [7.91, 9.407, 5.503], [10.346, 6.533, 15.923], [6.96, 10.434, 7.682], [0.149, 9.115, 10.326], [5.672, 6.67, 7.966], [6.789, 10.482, 6.062], [5.194, 10.15, 5.821], [2.852, 9.718, 9.976], [6.708, 9.511, 14.206], [5.534, 3.272, 6.728], [0.162, 7.988, 15.211], [0.074, 8.82, 6.026], [6.182, 8.06, 8.662], [6.534, 6.389, 6.635], [7.602, 4.289, 5.45], [2.514, 9.981, 6.12], [3.943, 3.288, 6.372], [4.631, 1.045, 10.454], [9.007, 8.393, 6.228], [8.298, 9.858, 14.13], [3.984, 0.674, 7.977], [2.973, 6.073, 6.54], [8.116, 2.613, 7.353], [3.692, 1.853, 5.618], [0.371, 2.882, 11.384], [1.788, 4.275, 9.674], [9.042, 3.619, 8.201], [3.614, 4.779, 5.718], [7.008, 1.477, 5.417], [1.92, 7.436, 10.88], [8.846, 6.849, 5.676], [5.882, 7.168, 14.842], [8.6, 3.525, 12.395], [8.65, 8.45, 7.827], [5.913, 5.393, 8.934], [3.392, 0.646, 9.492], [6.747, 0.837, 11.888], [9.309, 2.817, 11.12], [5.713, 1.9, 11.23], [6.003, 4.738, 10.407], [0.952, 7.84, 13.777], [6.257, 3.11, 10.298], [7.038, 2.917, 6.187], [7.69, 9.593, 10.11], [1.665, 5.462, 7.292], [5.138, 2.656, 12.588], [0.446, 5.98, 23.576], [9.211, 4.178, 17.833], [2.887, 4.053, 19.475], [8.086, 7.721, 21.567], [5.366, 0.726, 21.763], [3.905, 2.094, 15.791], [8.131, 2.469, 23.522], [4.045, 9.518, 19.925], [0.441, 2.48, 23.581], [5.305, 9.507, 18.123], [2.733, 7.892, 19.511], [10.371, 5.967, 17.965], [5.086, 6.106, 17.919], [0.439, 9.482, 23.583], [6.838, 4.22, 23.149], [7.792, 7.755, 19.421], [9.262, 9.431, 19.895], [8.421, 0.878, 14.537], [6.442, 7.811, 17.78], [6.68, 5.935, 19.563], [8.086, 4.218, 21.564], [8.13, 9.466, 23.528], [5.365, 4.225, 21.759], [1.588, 7.731, 23.154], [0.116, 0.728, 21.765], [2.651, 0.778, 19.475], [2.836, 7.737, 21.567], [3.974, 2.381, 20.009], [9.298, 0.704, 17.947], [8.086, 0.717, 21.569], [5.365, 7.728, 21.761], [9.179, 2.491, 19.893], [5.294, 2.289, 17.387], [0.114, 7.73, 21.767], [4.25, 2.476, 22.048], [6.837, 7.721, 23.152], [3.977, 0.664, 17.956], [6.732, 2.675, 19.026], [1.586, 0.73, 23.157], [8.135, 5.965, 23.522], [9.502, 2.475, 22.051], [6.534, 0.615, 17.637], [5.689, 2.474, 23.576], [2.882, 9.482, 23.527], [4.03, 5.695, 16.264], [1.497, 2.517, 19.502], [7.876, 4.282, 19.397], [0.074, 9.438, 18.274], [0.043, 2.383, 18.061], [9.13, 8.63, 14.839], [1.469, 4.721, 18.123], [7.818, 0.83, 19.318], [2.837, 4.228, 21.563], [2.887, 5.98, 23.517], [2.884, 2.483, 23.525], [9.504, 5.974, 22.05], [1.071, 7.464, 18.523], [9.1, 7.786, 17.858], [3.918, 7.905, 17.943], [9.5, 9.477, 22.054], [6.835, 0.72, 23.154], [6.743, 9.542, 19.627], [5.693, 5.974, 23.573], [4.254, 5.977, 22.045], [9.325, 5.976, 19.82], [0.116, 4.225, 21.765], [3.734, 5.992, 19.803], [1.503, 9.563, 19.735], [1.591, 4.228, 23.152], [4.249, 9.478, 22.052], [5.688, 9.473, 23.58], [2.836, 0.734, 21.57], [3.09, 7.17, 12.859], [1.309, 0.641, 17.838], [7.622, 5.082, 14.131], [7.823, 6.982, 16.007], [2.713, 3.24, 11.984], [2.705, 0.139, 16.076], [0.412, 2.828, 16.185], [5.749, 1.178, 14.474], [6.695, 5.283, 17.0], [6.403, 2.887, 15.752], [4.311, 3.976, 18.061], [3.964, 4.824, 13.72], [2.549, 3.975, 16.014], [0.815, 9.057, 16.231], [8.728, 3.007, 15.265], [5.672, 4.966, 15.138], [10.432, 7.804, 11.894]]}, "structure_after_r2SCAN": {"cell_angstrom": [10.5, 10.5, 29.0], "elements": "O O Si O O Si O O O O Si Si O Si O O Si Si Si O Si O O O Si Si O O O O Si Si O O O O Si O O O O O Si O Si Si O Si O O O O Si O O O O O O O O Si O Si Si Si O O Si O O O O O Hf O O O O O O Hf Hf Hf Hf O Hf Hf O O O O O O O Hf O Hf O O O O O O Hf O Hf Hf O O Hf O Hf O O O O O Hf Hf Hf O O Hf O O O Hf O O O Hf Hf O O Hf O O O O Hf Hf O O Ca O O Ca O Ca O Ca O O O O Ca O Ca In In", "tags": "10011100110111100111001010010100011010000001010000110001011001111111010121122121211112211111222221211221122211222122111111112222111221221211222211111111111111111", "positions_angstrom": [[9.404, 6.204, 12.206], [4.109, 6.675, 7.546], [1.584, 4.051, 8.07], [9.006, 1.336, 10.749], [7.023, 5.454, 11.406], [1.802, 2.992, 10.685], [2.352, 7.379, 5.793], [8.678, 5.124, 7.687], [2.206, 1.688, 9.824], [8.886, 3.699, 9.787], [1.629, 8.667, 6.514], [8.196, 5.218, 12.529], [4.238, 8.956, 13.358], [1.651, 8.675, 9.768], [8.821, 9.748, 12.43], [1.655, 8.47, 8.14], [7.398, 9.168, 8.603], [5.364, 8.79, 14.476], [8.116, 0.118, 11.252], [4.536, 4.84, 11.1], [3.836, 0.393, 6.371], [2.869, 3.189, 7.602], [4.907, 9.754, 15.736], [0.127, 3.354, 7.905], [4.085, 3.939, 12.385], [7.943, 5.652, 6.323], [7.91, 9.407, 5.503], [10.398, 6.703, 15.759], [6.96, 10.434, 7.682], [0.199, 9.215, 10.28], [5.672, 6.67, 7.966], [6.789, 10.482, 6.062], [5.194, 10.15, 5.821], [2.913, 9.704, 9.96], [6.775, 9.616, 14.05], [5.534, 3.272, 6.728], [0.213, 8.161, 15.08], [0.074, 8.82, 6.026], [6.182, 8.06, 8.662], [6.534, 6.389, 6.635], [7.602, 4.289, 5.45], [2.514, 9.981, 6.12], [3.943, 3.288, 6.372], [4.646, 1.085, 10.434], [9.007, 8.393, 6.228], [8.347, 10.007, 14.023], [3.984, 0.674, 7.977], [2.973, 6.073, 6.54], [8.116, 2.613, 7.353], [3.692, 1.853, 5.618], [0.382, 2.868, 11.392], [1.798, 4.253, 9.674], [9.042, 3.619, 8.201], [3.614, 4.779, 5.718], [7.008, 1.477, 5.417], [1.901, 7.444, 10.824], [8.846, 6.849, 5.676], [5.919, 7.298, 14.664], [8.62, 3.596, 12.363], [8.65, 8.45, 7.827], [5.913, 5.393, 8.934], [3.411, 0.648, 9.497], [6.786, 0.881, 11.833], [9.324, 2.873, 11.096], [5.737, 1.933, 11.204], [6.003, 4.737, 10.395], [0.984, 7.986, 13.648], [6.304, 3.123, 10.263], [7.038, 2.917, 6.187], [7.714, 9.602, 10.094], [1.665, 5.462, 7.292], [5.174, 2.696, 12.559], [0.44, 6.2, 23.356], [9.23, 4.379, 17.605], [2.895, 4.271, 19.271], [8.08, 7.941, 21.347], [5.36, 0.946, 21.542], [3.948, 2.308, 15.616], [8.125, 2.689, 23.302], [4.051, 9.739, 19.706], [0.435, 2.7, 23.361], [5.316, 9.713, 17.915], [2.738, 8.115, 19.302], [10.393, 6.163, 17.783], [5.083, 6.338, 17.755], [0.433, 9.702, 23.362], [6.833, 4.44, 22.929], [7.796, 7.973, 19.215], [9.26, 9.664, 19.674], [8.427, 1.032, 14.427], [6.451, 8.018, 17.576], [6.674, 6.166, 19.399], [8.081, 4.438, 21.344], [8.125, 9.686, 23.307], [5.36, 4.445, 21.539], [1.582, 7.951, 22.933], [0.11, 0.948, 21.545], [2.657, 0.988, 19.263], [2.83, 7.957, 21.346], [3.992, 2.59, 19.766], [9.299, 0.926, 17.72], [8.08, 0.937, 21.349], [5.36, 7.948, 21.541], [9.188, 2.712, 19.666], [5.278, 2.499, 17.26], [0.108, 7.95, 21.546], [4.244, 2.696, 21.828], [6.831, 7.941, 22.932], [3.979, 0.858, 17.735], [6.738, 2.88, 18.846], [1.58, 0.95, 22.936], [8.13, 6.185, 23.302], [9.496, 2.695, 21.83], [6.536, 0.824, 17.413], [5.684, 2.694, 23.356], [2.876, 9.702, 23.306], [4.068, 5.933, 16.076], [1.514, 2.734, 19.29], [7.866, 4.514, 19.163], [0.086, 9.647, 18.082], [0.061, 2.589, 17.87], [9.186, 8.803, 14.745], [1.496, 4.949, 17.93], [7.834, 1.042, 19.104], [2.831, 4.448, 21.343], [2.881, 6.2, 23.297], [2.878, 2.703, 23.305], [9.498, 6.194, 21.83], [1.064, 7.671, 18.363], [9.112, 7.994, 17.658], [3.916, 8.125, 17.729], [9.494, 9.697, 21.833], [6.829, 0.94, 22.933], [6.748, 9.76, 19.412], [5.687, 6.194, 23.353], [4.248, 6.197, 21.824], [9.322, 6.174, 19.606], [0.11, 4.445, 21.545], [3.74, 6.217, 19.589], [1.507, 9.781, 19.532], [1.585, 4.448, 22.931], [4.243, 9.698, 21.832], [5.683, 9.693, 23.36], [2.831, 0.954, 21.35], [3.118, 7.235, 12.795], [1.311, 0.85, 17.636], [7.698, 5.229, 14.065], [7.849, 7.149, 15.848], [2.726, 3.204, 11.982], [2.713, 0.377, 15.865], [0.46, 3.036, 16.001], [5.872, 1.286, 14.479], [6.734, 5.473, 16.895], [6.443, 3.094, 15.651], [4.312, 4.213, 17.856], [3.958, 4.886, 13.648], [2.586, 4.201, 15.828], [0.885, 9.238, 16.068], [8.765, 3.191, 15.176], [5.719, 5.103, 15.034], [10.433, 7.892, 11.823]]}, "run_times": ["melt and quench of 2 cells with the learned potential PET-MAD, 64 runs (161 atoms): 2,178 to 7,550 s each on 4 vCPUs (AMD EPYC, Intel Xeon).", "r²SCAN relaxation, 127 runs (161 atoms): 115 to 838 s each on 16 vCPUs (AMD EPYC, Intel Xeon).", "HSE06 single point, 4 runs (161 atoms): 594 to 730 s each on 16 vCPUs (AMD EPYC)."]}